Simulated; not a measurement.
{"formula": "PrB6", "space_group": "Pm-3m", "property": "formation and cohesive energy", "units": {"formation energy": "eV per atom"}, "notes": ["The measured volume is a single paper's, mostly at room temperature, and other papers' can differ from it by 1 or 2%.", "These energies are for 0 K, without zero-point motion, and without spin–orbit coupling unless their method names it.", "The starting structure is a measured one from the Crystallography Open Database, with 7 atoms in the primitive cell.", "Our PAW files hold the 4f electrons of Pr in the core, as those of a trivalent ion, so its 4f moments and levels are left out unless a method treats that shell by name.", "A method without structure_from relaxed the crystal itself. Its time sums all of its runs on this crystal, with any search of magnetic orders. A method with structure_from starts from that ground state, whose runs its time leaves out, and so does one with relaxed_again_from, which then relaxes the crystal by its own method. Runs on elements and free atoms, which many crystals share, are mostly left out too. Machines differ, so like runs' times can differ severalfold. K-points are counted before symmetry."], "calculated": {"the local density approximation": [{"method": "LDA", "program": "our DFT code", "notes": ["Its PAW files were made for PBE, and in tests two programs' LDA formation energies typically differed by 0.01 eV per atom, and by 0.02 in oxides."], "values": {"formation energy": -0.484}, "volume_above_measured_percent": -2.3, "vCPU_hours": 0.017, "longest_run": "Our DFT code, LDA relaxation (7 atoms, 9×9×9 k-mesh, 6 steps): 5 s on 4 vCPUs (AMD EPYC)"}], "GGAs": [{"method": "AM05", "program": "VASP 6.6.1", "values": {"formation energy": -0.476}, "volume_above_measured_percent": -0.2}, {"method": "BLYP", "program": "our DFT code", "values": {"formation energy": -0.478}, "volume_above_measured_percent": 4.1, "vCPU_hours": 0.018, "longest_run": "Our DFT code, BLYP relaxation (7 atoms, 9×9×9 k-mesh, 5 steps): 6 s on 4 vCPUs (AMD EPYC)"}, {"method": "PBE", "program": "VASP 6.6.1", "values": {"formation energy": -0.481}, "volume_above_measured_percent": 1.7}, {"method": "PBE", "program": "our DFT code", "values": {"formation energy": -0.476}, "volume_above_measured_percent": 1.9, "vCPU_hours": 0.017, "longest_run": "Our DFT code, PBE relaxation (7 atoms, 9×9×9 k-mesh, 5 steps): 6 s on 4 vCPUs (AMD EPYC)"}, {"method": "PBEsol", "program": "our DFT code", "values": {"formation energy": -0.479}, "volume_above_measured_percent": 0.1, "vCPU_hours": 0.016, "longest_run": "Our DFT code, PBEsol relaxation (7 atoms, 9×9×9 k-mesh, 4 steps): 4 s on 4 vCPUs (AMD EPYC)"}, {"method": "PBEsol", "program": "VASP 6.6.1", "values": {"formation energy": -0.485}, "volume_above_measured_percent": -0.1}, {"method": "revPBE", "program": "our DFT code", "values": {"formation energy": -0.471}, "volume_above_measured_percent": 3.4, "vCPU_hours": 0.019, "longest_run": "Our DFT code, revPBE relaxation (7 atoms, 9×9×9 k-mesh, 6 steps): 6 s on 4 vCPUs (AMD EPYC)"}, {"method": "RPBE", "program": "our DFT code", "values": {"formation energy": -0.47}, "volume_above_measured_percent": 3.8, "vCPU_hours": 0.019, "longest_run": "Our DFT code, RPBE relaxation (7 atoms, 9×9×9 k-mesh, 6 steps): 6 s on 4 vCPUs (AMD EPYC)"}], "GGAs with dispersion forces": [{"method": "BEEF-vdW", "program": "VASP 6.6.1", "values": {"formation energy": -0.482}, "volume_above_measured_percent": 1.7}, {"method": "optB86b-vdW", "program": "VASP 6.6.1", "values": {"formation energy": -0.497}, "volume_above_measured_percent": 1.3}, {"method": "optB88-vdW", "program": "VASP 6.6.1", "values": {"formation energy": -0.502}, "volume_above_measured_percent": 1.7}, {"method": "PBE+D3", "program": "our DFT code", "values": {"formation energy": -0.496}, "volume_above_measured_percent": -0.4, "vCPU_hours": 0.018, "longest_run": "Our DFT code, PBE+D3 relaxation (7 atoms, 9×9×9 k-mesh, 4 steps): 5 s on 4 vCPUs (AMD EPYC)"}, {"method": "rev-vdW-DF2", "program": "VASP 6.6.1", "values": {"formation energy": -0.495}, "volume_above_measured_percent": 1.0}, {"method": "revPBE+D3", "program": "our DFT code", "values": {"formation energy": -0.502}, "volume_above_measured_percent": -0.9, "vCPU_hours": 0.02, "longest_run": "Our DFT code, revPBE+D3 relaxation (7 atoms, 9×9×9 k-mesh, 4 steps): 5 s on 4 vCPUs (AMD EPYC)"}, {"method": "rVV10", "program": "VASP 6.6.1", "values": {"formation energy": -0.476}, "volume_above_measured_percent": 2.3}, {"method": "vdW-DF-cx", "program": "VASP 6.6.1", "values": {"formation energy": -0.495}, "volume_above_measured_percent": 1.2}, {"method": "vdW-DF2", "program": "VASP 6.6.1", "values": {"formation energy": -0.478}, "volume_above_measured_percent": 4.4}, {"method": "vdW-DF3-opt2", "program": "VASP 6.6.1", "values": {"formation energy": -0.495}, "volume_above_measured_percent": 0.6}], "meta-GGAs": [{"method": "LAK", "program": "VASP 6.6.1", "values": {"formation energy": -0.522}, "volume_above_measured_percent": 2.6}, {"method": "MS2", "program": "VASP 6.6.1", "values": {"formation energy": -0.489}, "volume_above_measured_percent": 0.0}, {"method": "revTPSS", "program": "VASP 6.6.1", "notes": ["In our tests this functional took one or more elements, which it isn't run on, to energies that seem too low by over 0.1 eV per atom. A compound could do the same."], "values": {"formation energy": -0.516}, "volume_above_measured_percent": 0.2}, {"method": "r²SCAN", "program": "our DFT code", "values": {"formation energy": -0.549}, "volume_above_measured_percent": 1.5, "vCPU_hours": 0.036, "longest_run": "Our DFT code, r²SCAN relaxation (7 atoms, 9×9×9 k-mesh, 6 steps): 8 s on 4 vCPUs (AMD EPYC)"}, {"method": "r²SCAN", "program": "VASP 6.6.1", "values": {"formation energy": -0.556}, "volume_above_measured_percent": 1.4}, {"method": "r²SCAN+D3", "program": "our DFT code", "values": {"formation energy": -0.557}, "volume_above_measured_percent": 0.4, "vCPU_hours": 0.032, "longest_run": "Our DFT code, r²SCAN+D3 relaxation (7 atoms, 9×9×9 k-mesh, 6 steps): 6 s on 4 vCPUs (AMD EPYC)"}, {"method": "r²SCAN+D4", "program": "our DFT code", "values": {"formation energy": -0.558}, "volume_above_measured_percent": 0.6, "vCPU_hours": 0.034, "longest_run": "Our DFT code, r²SCAN+D4 single point with band energies (7 atoms, 686 k-points, bands at 118 k-points): 7 s on 4 vCPUs (Intel Xeon)"}, {"method": "r²SCAN+rVV10", "program": "our DFT code", "values": {"formation energy": -0.555}, "volume_above_measured_percent": 1.1, "vCPU_hours": 0.033, "longest_run": "Our DFT code, r²SCAN+rVV10 relaxation (7 atoms, 9×9×9 k-mesh, 5 steps): 7 s on 4 vCPUs (AMD EPYC)"}, {"method": "r²SCAN-L", "program": "VASP 6.6.1", "notes": ["In our tests this functional took one or more elements, which it isn't run on, to energies that seem too low by over 0.1 eV per atom. A compound could do the same."], "values": {"formation energy": -0.52}, "volume_above_measured_percent": 1.4}, {"method": "SCAN", "program": "VASP 6.6.1", "values": {"formation energy": -0.528}, "volume_above_measured_percent": 0.7}], "hybrid functionals": [{"method": "B3LYP", "program": "our DFT code", "values": {"formation energy": -0.517}, "volume_above_measured_percent": 2.4, "vCPU_hours": 0.31, "longest_run": "Our DFT code, B3LYP relaxation (7 atoms, 256 k-points, 4 steps): 60 s on 16 vCPUs (Intel Xeon)"}, {"method": "HSE06", "program": "our DFT code", "values": {"formation energy": -0.523}, "volume_above_measured_percent": 0.7, "vCPU_hours": 0.35, "longest_run": "Our DFT code, HSE06 relaxation (7 atoms, 256 k-points, 4 steps): 71 s on 16 vCPUs (AMD EPYC)"}, {"method": "HSE06+D3", "program": "our DFT code", "values": {"formation energy": -0.56}, "volume_above_measured_percent": -1.9, "vCPU_hours": 0.32, "longest_run": "Our DFT code, HSE06+D3 relaxation (7 atoms, 256 k-points, 5 steps): 63 s on 16 vCPUs (Intel Xeon)"}, {"method": "HSEsol", "program": "our DFT code", "values": {"formation energy": -0.525}, "volume_above_measured_percent": -0.5, "vCPU_hours": 0.29, "longest_run": "Our DFT code, HSEsol relaxation (7 atoms, 256 k-points, 5 steps): 56 s on 16 vCPUs (AMD EPYC)"}, {"method": "PBE0", "program": "our DFT code", "values": {"formation energy": -0.524}, "volume_above_measured_percent": 0.6, "vCPU_hours": 0.29, "longest_run": "Our DFT code, PBE0 relaxation (7 atoms, 256 k-points, 4 steps): 55 s on 16 vCPUs (Intel Xeon)"}, {"method": "r²SCAN0", "program": "our DFT code", "values": {"formation energy": -0.573}, "volume_above_measured_percent": 0.6, "vCPU_hours": 0.33, "longest_run": "Our DFT code, r²SCAN0 relaxation (7 atoms, 256 k-points, 4 steps): 65 s on 16 vCPUs (Intel Xeon)"}, {"method": "r²SCANh", "program": "our DFT code", "values": {"formation energy": -0.559}, "volume_above_measured_percent": 1.1, "vCPU_hours": 0.3, "longest_run": "Our DFT code, r²SCANh relaxation (7 atoms, 256 k-points, 4 steps): 60 s on 16 vCPUs (Intel Xeon)"}]}, "without_a_value": [{"methods": ["HSE06 in VASP"], "why": "Our set-up doesn't run it."}, {"methods": ["r²SCAN in ABINIT"], "why": "Our set-up doesn't run it."}, {"methods": ["OFR2 in VASP"], "why": "Our set-up doesn't run it."}]}